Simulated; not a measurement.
{"formula": "K3LiBe2H8", "space_group": "P-3m1", "property": "refractive index and optical absorption", "method": {"name": "r²SCAN by independent particles, moved to HSE06's gap, without excitons, local fields, phonons or spin–orbit coupling", "program": "dft", "known_error": "In our tests on 54 crystals with direct gaps over 1.2 eV, it missed the refractive index measured below the gap by 3% on average, while Abbe numbers were about a quarter too high, and absorption near the edge was often only half the measured."}, "notes": ["Coordinates of k are in the reciprocal axes of the conventional cell.", "The remaining notes are on the crystal's structure and ground state.", "The gap in r²SCAN is typically 20 to 30% too narrow, by our tests."], "structure": {"cell": {"a": 5.341, "c": 7.157}, "sites": [["K", "1a", 0, 0, 0], ["K", "2d", "1/3", "2/3", 0.3089], ["Li", "1b", 0, 0, 0.5], ["Be", "2d", "1/3", "2/3", 0.7398], ["H", "2d", "1/3", "2/3", 0.939], ["H", "6i", 0.185, 0.815, 0.6665]], "relaxed_in": "r²SCAN", "starting_structure": "a calculated one, made by putting other elements into a structure from the Materials Project or the Crystallography Open Database and relaxing it with the learned potential PET-OMat"}, "values": {"refractive_index_at_long_wavelengths": 1.65, "electronic_permittivity": 2.72, "refractive_index_at_589_nm": 1.68, "refractive_index_at_589_nm_by_polarisation": {"across c": 1.69, "along c": 1.67}, "birefringence_at_long_wavelengths": 0.016, "birefringence_at_589_nm": 0.018, "abbe_number": 32, "onset_of_direct_absorption_at_1_per_μm_eV": 6.24, "onset_above_band_gap_eV": 0.51, "onset_of_direct_absorption_at_10_per_μm_eV": 6.59, "direct_absorption_at_589_nm_per_μm": 0, "efficiency_of_an_ideal_solar_cell_0.5_μm_thick_by_direct_absorption_percent": 0.0}, "ground_state": {"method": "r²SCAN", "program": "dft", "energy_above_hull_meV_per_atom": 12, "magnetic_order": "none"}, "notes_on_the_results": {"notes": ["Every transition is moved up by 0.66 eV, which makes the least direct gap 6.24 eV, as in HSE06. The band gap in HSE06 is 5.74 eV, and without phonons nothing is absorbed between the two.", "The transition across r²SCAN's least direct gap, at a point near k = (0.32, 0.29, 0), is weak: its Kane energy 2|p|²/m is 0.87 eV, as a mean over polarisations (1.2 across c and 0.14 along c). The first transition at that point whose mean Kane energy is 1 eV or more lies 0.41 eV higher.", "The polarisations' onsets lie close together: their spread, from where one reaches 1 per μm to where all do, is 0.03 eV.", "Up to 13 eV, the mean ε₂, smoothed by 0.1 eV, has a peak of 7.1 at 7.5 eV.", "The onsets share the error of HSE06's gap. In our tests on crystals other than halides to which it gave 4 to 6 eV, HSE06 missed 14 measured band gaps by 0.4 eV on average, nearly always too narrow, and 28 edges of absorption by as much, either way."]}, "run_times": {"this_property": ["HSE06 single point with band energies (14 atoms, 36 k-points, bands at 4 k-points): 12 s on 16 vCPUs (Intel Xeon).", "r²SCAN single point with independent-particle optics (14 atoms, 108 k-points, 64 bands, k·p interpolation between the k-points): 27 s on 4 vCPUs (Intel Xeon).", "r²SCAN single point with independent-particle optics (14 atoms, 108 k-points, 1 k-point for the optics, 28 empty bands): 7 s on 4 vCPUs (Intel Xeon).", "Together these used 5.5 vCPU-minutes."]}}